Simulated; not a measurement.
{"formula": "NaNiIO6", "space_group": "P312", "property": "piezoelectric response", "method": {"name": "r²SCAN, from the Berry phases and stresses of strained cells, the Born charges and the vibrations at Γ, at 0 K", "program": "dft", "known_error": "In our tests of r²SCAN on three crystals like wurtzite, d₃₃ was 2 to 20% from the measured one, and a soft crystal's coefficients, or those whose electrons' and atoms' parts largely cancel, can be much further off."}, "notes": ["The coefficients are the independent ones of one domain, in Voigt's notation, with x along a and y in the plane of a and b. e is for a held strain, and d for a free crystal. Both change sign in the inverted crystal.", "The values leave out spin–orbit coupling.", "The remaining notes are on the crystal's structure and ground state.", "The gap in r²SCAN is typically 20 to 30% too narrow, by our tests."], "structure": {"cell": {"a": 4.935, "c": 5.189}, "sites": [["Na", "1a", 0, 0, 0], ["Ni", "1d", "1/3", "2/3", 0.5], ["I", "1f", "2/3", "1/3", 0.5], ["O", "6l", 0.003, 0.3737, 0.7019]], "relaxed_in": "r²SCAN", "starting_structure": "a calculated one from the Materials Project"}, "values": {"largest_longitudinal_e_C_per_m2": 0.26, "largest_longitudinal_d_pC_per_N": 1.8, "largest_shear_d_pC_per_N": 3.5, "size_of_hydrostatic_d_pC_per_N": 0.0, "largest_longitudinal_g_mV_m_per_N": 18.7, "largest_thickness_coupling_k2_percent": 0.3, "largest_shear_thickness_coupling_k2_percent": 1.0, "largest_clamped_film_e31f_C_per_m2": 0.35, "largest_harvesting_figure_GPa": 1.4, "e_C_per_m2": {"e14": 0.01, "e22": -0.26}, "d_pC_per_N": {"d14": -0.2, "d22": -1.8}, "elastic_constants_GPa": {"C11": 235, "C12": 86.8, "C13": 24.3, "C33": 57.2, "C44": 20.3, "C15": -4.5}}, "ground_state": {"method": "r²SCAN", "program": "dft", "energy_above_hull_meV_per_atom": 0, "magnetic_order": "none"}, "notes_on_the_results": {"notes": ["The longitudinal e is largest in size along the lattice's [1 −1 0], at −0.26 C/m². Of that, +0.28 comes from the electrons with the atoms held, and −0.54 from the atoms' shifts.", "A plate's most nearly longitudinal thickness vibration has a coupling k² of up to 0.3%, with the plate's normal along the lattice's [1 −1 0]. Along it, the static permittivity with the cell held is 10.5, and the stiffness against stretching is 235 GPa. A shear thickness vibration's k² is up to 1.0%, with the normal along a. Its motion is along (x, y, z) = (0.00, 1.00, 0.00), with an e of 0.26 C/m² in size and a stiffness at zero field of 74.2 GPa. The static permittivity along that normal is 10.5.", "In a film that its substrate holds in the plane, the transverse coefficient e₃₁,f, which is the charge on its faces for a stretch in the plane, is up to 0.35 C/m² in size, with the film's normal along the lattice's [1 −1 0]. With that normal, e₃₁,f is +0.35 C/m² for a stretch along (x, y, z) = (0.50, 0.87, 0.02), against +0.03 for one across that. Of the +0.35, −0.36 comes from the electrons with the atoms held, and +0.71 from the atoms' shifts. The harvesting figure e₃₁,f²/ε is up to 1.4 GPa, with the normal along the lattice's [1 −1 0], where the film's relative permittivity is 10.5.", "In size, the largest longitudinal d is 1.8 pC/N, along the lattice's [1 −1 0]. The largest voltage coefficient g of a plate with electrodes on its faces, which is d over the free crystal's permittivity, both along its normal, is 18.7 mV m/N, along the lattice's [1 −1 0]. The largest shear coefficient of any cut is 3.5 pC/N in size, with the field along a, and the shear in a plane that contains the field. The crystal isn't polar, so an equal pressure on all sides gives no polarisation."]}, "run_times": {"this_property": ["r²SCAN DFPT Γ-point phonons, permittivity and Born charges with their ground state (9 atoms, 150 k-points, further k-points of its own for the field's response): 19 s on 16 vCPUs (AMD EPYC).", "r²SCAN single point with Berry-phase polarisation, 5 runs (9 atoms, 7×7×7 k-mesh): 10 to 23 s each on 4 vCPUs (AMD EPYC), summing to 90 s.", "Together these used 11 vCPU-minutes."]}}